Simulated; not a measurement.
{"formula": "Cs2KZrCl6", "space_group": "Fm-3m", "property": "refractive index and optical absorption", "method": {"name": "r²SCAN+rVV10 by independent particles, moved to HSE06's gap, without excitons, local fields, phonons or spin–orbit coupling", "program": "dft", "known_error": "We have no test on magnets, and in our tests on 54 other crystals with direct gaps over 1.2 eV, it missed the refractive index measured below the gap by 3% on average."}, "notes": ["The onsets share the error of HSE06's gap. We have no test on such magnets, and in our tests on 44 magnetic insulators of 3d metals HSE06 missed the measured gap by 0.7 eV on average.", "Coordinates of k are in the reciprocal axes of the conventional cell.", "The remaining notes are on the crystal's structure and ground state.", "Without a U, the gap in r²SCAN+rVV10 of a compound with moments on an open d shell can be several times too narrow.", "r²SCAN+rVV10 can choose the wrong magnetic order, or give one to a crystal that really has none."], "caution": "Some of these results are doubtful; see the notes after them.", "structure": {"cell": {"a": 10.911}, "sites": [["Cs", "8c", 0.25, 0.25, 0.25], ["K", "4a", 0, 0, 0], ["Zr", "4b", 0.5, 0.5, 0.5], ["Cl", "24e", 0.2675, 0, 0]], "relaxed_in": "r²SCAN+rVV10", "starting_structure": "a calculated one from the Alexandria database"}, "values": {"refractive_index_at_long_wavelengths": 1.73, "electronic_permittivity": 3.0, "refractive_index_at_589_nm": 1.6, "abbe_number": null, "onset_of_direct_absorption_at_1_per_μm_eV": 1.66, "onset_above_band_gap_eV": 0.18, "onset_of_direct_absorption_at_10_per_μm_eV": 1.66, "direct_absorption_at_589_nm_per_μm": 0, "efficiency_of_an_ideal_solar_cell_0.5_μm_thick_by_direct_absorption_percent": 6.3}, "ground_state": {"method": "r²SCAN+rVV10", "program": "dft", "energy_above_hull_meV_per_atom": 42, "magnetic_order": "ferromagnetic", "kind_of_order_is_decided_in_this_method": false}, "notes_on_the_results": {"notes": ["Every transition is moved up by 1.04 eV, which makes the least direct gap 1.66 eV, as in HSE06. The band gap in HSE06 is 1.48 eV, and without phonons nothing is absorbed between the two.", "The transition across r²SCAN+rVV10's least direct gap, at a point near k = (0.61, 0.22, 0.22), is weak: its Kane energy 2|p|²/m is 0.03 eV, as a mean over polarisations. No transition at that point up to 3.0 eV higher has a mean Kane energy of 1 eV. But absorption is strong just above that gap, so the transition across the least direct gap doesn't describe the edge.", "Up to 9 eV, the mean ε₂, smoothed by 0.1 eV, has peaks of 0.49 at 5.5 eV, 2.6 at 6.6 eV and 1.1 at 7.5 eV.", "The mean index rises by 0.2707 from 656 to 486 nm, for an Abbe number of 2.2, which doesn't count, since the crystal absorbs at or near those wavelengths.", "Sunlight (AM1.5G) offers 29.8 mA/cm² above the band gap of 1.48 eV, of which a film 500 nm thick on a mirror, with no reflection at its front, absorbs 6.1 by direct transitions. With only the radiative loss of a perfect absorber with that gap, a film's efficiency would be 6.3%. That is as uncertain as the absorption near the edge.", "The shift exceeds the gap that it corrects, so the strength of the absorption near the edge is uncertain. Where that absorption is strong, the index is uncertain too, even at long wavelengths. In a magnet one shift for all transitions is crude, and those within an ion's own shell, which colour many such crystals, are missing. Its magnetic order, with its orbitals, has less symmetry than the given structure, and so adds to any difference between polarisations. Domains, or warmth, would average that part out.", "The order of its spins splits polarisations that the given structure makes alike, so the spread of the onsets is unsure, and the birefringence may owe something to that order.", "The remaining notes are on the crystal's structure and ground state.", "The magnetic order is undecided, since the lowest states are too close to rank with confidence. The spins lie 7.6 Å or more apart and hardly couple, so they would be paramagnetic at all but the lowest temperatures.", "A distortion to a lower symmetry strains the crystal by up to 2.4% and shifts atoms by up to 0.06 Å, which is averaged out in the structure that is given."]}, "run_times": {"this_property": ["HSE06 single point with band energies (10 atoms, 3×3×3 k-mesh, bands at 5 k-points, spin-polarised): 42 s on 16 vCPUs (Intel Xeon).", "r²SCAN+rVV10 single point with independent-particle optics (10 atoms, 5×5×5 k-mesh, 103 bands, k·p interpolation between the k-points, spin-polarised): 64 s on 4 vCPUs (Intel Xeon).", "r²SCAN+rVV10 single point with independent-particle optics (10 atoms, 5×5×5 k-mesh, 1 k-point for the optics, 22 empty bands, spin-polarised): 23 s on 16 vCPUs (Intel Xeon).", "Together these used 22 vCPU-minutes."]}}